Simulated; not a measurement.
{"formula": "CsMoO3(IO3)", "space_group": "Pna2_1", "property": "orbital make-up of the electronic states", "method": {"name": "r²SCAN, with Löwdin's projections of the states", "program": "our DFT code", "known_error": "In our tests on 61 crystals, our DFT code and VASP agreed within 0.05 eV on a centre and 1 point on a share nine times in ten, but another choice of orbitals often changes a share by 10 to 60% of itself, and typically moves a centre by 0.1 eV, or by 0.3 for an early metal's d and 0.7 for a metal's p."}, "notes": ["Our DFT code projects the states on free atoms' orbitals, made orthogonal by Löwdin's method, and our own script averages over energy, so counts and shares are approximate.", "A shell's centre is the mean energy of the middle 80% of its filled states, over all its element's atoms, and its marks are the means around their 10% and 90% points. Its count includes its share of the bonds, so a formally empty shell has one too.", "What a shell has below the lowest energy that is counted, as in the 2s bands of N, O and F, is left out, so its count can be short.", "Energies are from the valence-band top, and states are counted down to −12 eV, or −17 for Cs 5p. A shell may have gaps between its marks, so its centre is a mean and needn't be a level. Weight in a distant band can pull a mark far out, and the centre too.", "The shares of the highest filled and the lowest empty state are means over any states that are degenerate with them. Those within 0.3 eV can differ, since a flatter band nearby can outweigh that state.", "The rest of the states lies in shells that aren't named, such as most elements' outer s, or in no orbital, as between the atoms. Most metals' empty p shells aren't projected on, so their neighbours' counts and shares take in part of that weight.", "The empty d shell of Cs isn't projected on, so the other atoms' shares take in part of that weight.", "These states are calculated without spin–orbit coupling, which would split Cs 5p and I 5p.", "The remaining notes are on the crystal's structure and ground state.", "The gap in r²SCAN is typically 20 to 30% too narrow, by our tests."], "values": {"filled_shells": {"Cs 5p": {"electrons_per_atom": 6.0, "centre_eV": -5.69, "lower_mark_eV": -6.0, "upper_mark_eV": -4.5}, "Mo 4d": {"electrons_per_atom": 3.4, "centre_eV": -3.87, "lower_mark_eV": -5.7, "upper_mark_eV": -2.6}, "I 5p": {"electrons_per_atom": 2.2, "centre_eV": -4.9, "lower_mark_eV": -6.8, "upper_mark_eV": -1.9}, "O 2p": {"electrons_per_atom": 4.8, "centre_eV": -2.16, "lower_mark_eV": -5.3, "upper_mark_eV": -0.5}}, "shares_within_0.3_eV_of_the_valence_band_top_percent": {"O 2p": 85, "I 5p": 5, "Mo 4d": 1, "the rest": 9}, "shares_within_0.3_eV_of_the_conduction_band_bottom_percent": {"Mo 4d": 62, "O 2p": 31, "I 5p": 2, "the rest": 4}, "shares_of_the_highest_filled_state_percent": {"O 2p": 84, "I 5p": 6, "Mo 4d": 1, "the rest": 9}, "shares_of_the_lowest_empty_state_percent": {"Mo 4d": 64, "O 2p": 31, "I 5p": 1, "the rest": 4}}, "structure": {"cell": {"a": 7.926, "b": 10.492, "c": 7.44}, "sites": [["Cs", "4a", 0.0151, 0.1225, 0], ["Mo", "4a", 0.0063, 0.4718, 0.2302], ["I", "4a", 0.2255, 0.7393, 0.0571], ["O", "4a", 0.0569, 0.51, 0.9683], ["O", "4a", 0.0727, 0.1582, 0.5457], ["O", "4a", 0.1385, 0.6425, 0.671], ["O", "4a", 0.1399, 0.6546, 0.2544], ["O", "4a", 0.1896, 0.3862, 0.2619], ["O", "4a", 0.2165, 0.3835, 0.6767]], "relaxed_in": "r²SCAN", "starting_structure": "a measured one from the Crystallography Open Database"}, "ground_state": {"method": "r²SCAN", "program": "our DFT code", "energy_above_hull_meV_per_atom": 0, "magnetic_order": "none"}, "notes_on_the_results": {"notes": ["The highest energy at which Cs 5p holds most of the states is −5.59 eV, with no empty range between that and the next filled states."]}, "run_times": {"this_property": ["Our DFT code, r²SCAN single point with density of states (36 atoms, 48 k-points, 336-point k-mesh for the density of states): 4.0 min on 16 vCPUs (AMD EPYC)."]}}